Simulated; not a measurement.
{"formula": "BaZrSe3", "space_group": "Pm-3m", "property": "relaxed structure and formation energy", "method": {"name": "r²SCAN+rVV10", "program": "dft"}, "notes": ["A learned potential took the relaxation's first steps, and DFT finished it. No distortion of lower symmetry was looked for, except any that an order of spins or orbitals brings, so the crystal may be unstable against one.", "The hull is built from a list of measured and predicted phases of these elements, in the same method. Most of those were relaxed by a learned potential and then loosely by DFT, which in a few left the potential's cell as it was.", "In our tests the cohesive energies of 22 transition metals missed by 0.4 eV per atom on average, and a compound carries its elements' errors in proportion.", "The formation energy is relative to bcc Ba, ω-Zr (lower in r²SCAN+rVV10 than its usual form) and trigonal Se."], "caution": "Some of these results are doubtful; see the notes after them.", "values": {"formation_energy_eV_per_atom": -1.87, "energy_above_hull_meV_per_atom": 93, "cohesive_energy_eV_per_atom": 5.13, "band_gap_eV": 0.38, "gap_is_direct": false, "least_direct_gap_eV": 0.84, "density_g_per_cm3": 5.38, "volume_Å3_per_atom": 28.74, "magnetic_order": "none", "dimensions_of_bonding": 3, "is_polar": false, "nearest_neighbours_Å": {"Zr–Se": 2.62, "Ba–Se": 3.7}, "neighbours": {"Ba": "12 Se at 3.70 Å [BaSe₁₂ cuboctahedron]", "Zr": "6 Se at 2.62 Å [ZrSe₆ octahedron]", "Se": "2 Zr at 2.62 Å (180° apart) and 4 Ba at 3.70 Å"}, "lowest_mixture_of_other_formulas": [{"formula": "Ba15Zr14Se42", "space_group": "R-3c", "share_of_atoms": 0.947, "formation_energy_eV_per_atom": -1.967, "structure_is_from": "the Materials Project"}, {"formula": "ZrSe3", "space_group": "P2_1/m", "share_of_atoms": 0.053, "formation_energy_eV_per_atom": -1.243, "structure_is_from": "the Materials Project"}], "energy_above_that_mixture_meV_per_atom": 58}, "structure": {"cell": {"a": 5.238}, "sites": [["Ba", "1a", 0, 0, 0], ["Zr", "1b", 0.5, 0.5, 0.5], ["Se", "3c", 0, 0.5, 0.5]], "relaxed_in": "r²SCAN+rVV10", "before_relaxation": {"source": "a calculated one from the Alexandria database", "space_group": "Pm-3m", "cell": {"a": 5.291}, "sites": [["Ba", "1a", 0, 0, 0], ["Zr", "1b", 0.5, 0.5, 0.5], ["Se", "3c", 0, 0.5, 0.5]]}}, "notes_on_the_results": {"notes": ["With a gap as narrow as this crystal's, r²SCAN+rVV10 can put the wrong valley lowest, as it does in Ge.", "Through its 12 Se, Ba shares faces with 6 Ba and 8 Zr, and corners with 12 Ba. Through its 6 Se, Zr shares faces with 8 Ba, and corners with 6 Zr (Zr–Se–Zr 180°).", "The crystal lies 93 meV per atom above another structure of this formula, one from the Materials Project in space group Pnma. That structure has a formation energy of −1.963 eV per atom and 27.3 Å³ per atom, and is listed with 20 atoms in its primitive cell. On its own mesh of k-points, that structure's gap is 0.6 eV in r²SCAN+rVV10 (a full calculation, which looks between those k-points, may find it up to 1 eV narrower, or closed).", "No moments survive from a start with parallel spins.", "The band gap is indirect, from R to Γ. The least direct gap lies at Γ.", "In r²SCAN+rVV10, a gap as narrow as this crystal's is often half the real one, or less."], "on_the_method": {"known_error": "On compounds with a large volume per atom in our tests, it missed measured formation enthalpies by 0.06 eV per atom and volumes by 1.7% on average. Its competing phases and elements may have used any of our builds. Put on one zero, their energies agreed within 0.13 meV per atom in nine of ten, but about one magnetic run in fifty ended in another state."}}, "run_times": {"relaxation_and_ground_state": ["The learned potential PET-MAD, first guess at the structure, which DFT may not use (5 atoms): 10 s on 4 vCPUs (AMD EPYC).", "r²SCAN+rVV10 single point, 4 runs (5 atoms): from 8 s (54 k-points, spin-polarised) to 10 s (256 k-points) on 4 vCPUs (Intel Xeon), summing to 35 s.", "r²SCAN+rVV10 relaxation (5 atoms, 128 k-points, 4 steps): 11 s on 4 vCPUs (Intel Xeon).", "r²SCAN+rVV10 single point with band energies, 2 runs (5 atoms, 256 k-points): 9 s (bands at 4 k-points) and 13 s (bands at 44 k-points) on 4 vCPUs (Intel Xeon).", "Together these used 5.2 vCPU-minutes."]}}